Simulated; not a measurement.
{"series": "The ions of RuClₙBr2, in the gas", "what_changes": "the number of Cl ligands, n", "about": "These values are gathered from the members' own records, and the series may have further members that aren't given here. A pair of members is compared in the methods that have both. The methods disagree on it if two put it in opposite orders, each by more than any stated margin, and it's otherwise too close to tell if one is within that margin. Signs are counted likewise. A percentage is null where the mean size is within the margin. Agreement between methods doesn't show that they're right.", "quantities": [{"quantity": "the vertical ionisation energy, in eV", "methods_and_checks": ["Single points in PySCF, in a triple-zeta basis with diffuse functions (quadruple zeta for CCSD(T)), on ωB97X-D3(BJ) structures, with a shared spin–orbit shift and, unless the value is vertical, zero-point energy. A member may never have been made. The check that follows covers only the members that are marked as within it. On 24 measured vertical ionisation energies of transition metals' compounds (d⁰ and d¹⁰ halides and oxides, metallocenes and two carbonyls), ωB97M-V is off by a mean of 0.22 eV (2.3%), which passes the limit of 5% that was set beforehand, as do its trends."], "members": [{"member": "RuBr2", "ωB97M-V": 9.9, "PBE0-D3(BJ)": 9.49, "r²SCAN-D4": 9.27, "B2GP-PLYP-D3(BJ)": 9.5, "CCSD(T)": 9.58}, {"member": "RuClBr2", "ωB97M-V": 9.55, "PBE0-D3(BJ)": 9.21, "r²SCAN-D4": 8.99, "B2GP-PLYP-D3(BJ)": 9.12, "CCSD(T)": 9.29}, {"member": "RuCl2Br2", "ωB97M-V": 9.55, "PBE0-D3(BJ)": 9.18, "r²SCAN-D4": 8.85, "B2GP-PLYP-D3(BJ)": 8.95, "CCSD(T)": 9.22}], "agreement": {"margin": 0.05, "all methods": {"on_each_member's_sign": {"agree": 3, "disagree": 0}, "on_each_pair's_order": {"agree": 2, "disagree": 0, "too_close_to_tell": 1}}, "PBE0-D3(BJ) against ωB97M-V": {"on_each_member's_sign": {"agree": 3, "disagree": 0}, "on_each_pair's_order": {"agree": 2, "disagree": 0, "too_close_to_tell": 1}, "mean_difference": -0.373, "mean_absolute_difference_as_percent_of_the_mean_size": 3.9, "mean_absolute_difference_in_changes_between_members_as_percent_of_their_mean_size": 20.0}, "r²SCAN-D4 against ωB97M-V": {"on_each_member's_sign": {"agree": 3, "disagree": 0}, "on_each_pair's_order": {"agree": 2, "disagree": 0, "too_close_to_tell": 1}, "mean_difference": -0.63, "mean_absolute_difference_as_percent_of_the_mean_size": 6.5, "mean_absolute_difference_in_changes_between_members_as_percent_of_their_mean_size": 40.0}, "B2GP-PLYP-D3(BJ) against ωB97M-V": {"on_each_member's_sign": {"agree": 3, "disagree": 0}, "on_each_pair's_order": {"agree": 2, "disagree": 0, "too_close_to_tell": 1}, "mean_difference": -0.477, "mean_absolute_difference_as_percent_of_the_mean_size": 4.9, "mean_absolute_difference_in_changes_between_members_as_percent_of_their_mean_size": 57.1}, "CCSD(T) against ωB97M-V": {"on_each_member's_sign": {"agree": 3, "disagree": 0}, "on_each_pair's_order": {"agree": 2, "disagree": 0, "too_close_to_tell": 1}, "mean_difference": -0.303, "mean_absolute_difference_as_percent_of_the_mean_size": 3.1, "mean_absolute_difference_in_changes_between_members_as_percent_of_their_mean_size": 20.0}}}, {"quantity": "the adiabatic ionisation energy, in eV", "methods_and_checks": ["Single points in PySCF, in a triple-zeta basis with diffuse functions (quadruple zeta for CCSD(T)), on ωB97X-D3(BJ) structures, with a shared spin–orbit shift and, unless the value is vertical, zero-point energy. A member may never have been made. Each ion has the lowest form that any start reached. Other isomers weren't searched for, and may lie lower. The check that follows covers only the members that are marked as within it. On 23 measured adiabatic ionisation energies of transition metals' compounds (small oxides, carbonyls, Cp compounds and three monofluorides), ωB97M-V is off by a mean of 0.22 eV (2.9%), which passes the limit of 5% that was set beforehand, as do its trends."], "members": [{"member": "RuBr2", "note": "The methods disagree on the spin of RuBr2⁺: the sextet is lower in r²SCAN-D4, by up to 0.02 eV. The relaxed RuBr2⁺ is taken as the quartet in every method.", "ωB97M-V": 9.41, "PBE0-D3(BJ)": 9.25, "r²SCAN-D4": 9.03, "B2GP-PLYP-D3(BJ)": 9.21, "CCSD(T)": 9.34}, {"member": "RuClBr2", "note": "The quintet of RuClBr2⁺ lies too close to its triplet to be sure of its spin.", "ωB97M-V": 9.42, "PBE0-D3(BJ)": 9.17, "r²SCAN-D4": 8.94, "B2GP-PLYP-D3(BJ)": 8.93, "CCSD(T)": 9.19}, {"member": "RuCl2Br2", "ωB97M-V": 9.5, "PBE0-D3(BJ)": 9.14, "r²SCAN-D4": 8.88, "B2GP-PLYP-D3(BJ)": 8.95, "CCSD(T)": 9.25}], "agreement": {"margin": 0.05, "all methods": {"on_each_member's_sign": {"agree": 3, "disagree": 0}, "on_each_pair's_order": {"agree": 0, "disagree": 2, "too_close_to_tell": 1}}, "PBE0-D3(BJ) against ωB97M-V": {"on_each_member's_sign": {"agree": 3, "disagree": 0}, "on_each_pair's_order": {"agree": 0, "disagree": 1, "too_close_to_tell": 2}, "mean_difference": -0.257, "mean_absolute_difference_as_percent_of_the_mean_size": 2.7, "mean_absolute_difference_in_changes_between_members_as_percent_of_their_mean_size": 222.2}, "r²SCAN-D4 against ωB97M-V": {"on_each_member's_sign": {"agree": 3, "disagree": 0}, "on_each_pair's_order": {"agree": 0, "disagree": 2, "too_close_to_tell": 1}, "mean_difference": -0.493, "mean_absolute_difference_as_percent_of_the_mean_size": 5.2, "mean_absolute_difference_in_changes_between_members_as_percent_of_their_mean_size": 266.7}, "B2GP-PLYP-D3(BJ) against ωB97M-V": {"on_each_member's_sign": {"agree": 3, "disagree": 0}, "on_each_pair's_order": {"agree": 0, "disagree": 1, "too_close_to_tell": 2}, "mean_difference": -0.413, "mean_absolute_difference_as_percent_of_the_mean_size": 4.4, "mean_absolute_difference_in_changes_between_members_as_percent_of_their_mean_size": 388.9}, "CCSD(T) against ωB97M-V": {"on_each_member's_sign": {"agree": 3, "disagree": 0}, "on_each_pair's_order": {"agree": 1, "disagree": 1, "too_close_to_tell": 1}, "mean_difference": -0.183, "mean_absolute_difference_as_percent_of_the_mean_size": 1.9, "mean_absolute_difference_in_changes_between_members_as_percent_of_their_mean_size": 200.0}}}, {"quantity": "the adiabatic electron affinity, in eV", "methods_and_checks": ["Single points in PySCF, in a triple-zeta basis with diffuse functions (quadruple zeta for CCSD(T)), on ωB97X-D3(BJ) structures, with a shared spin–orbit shift and, unless the value is vertical, zero-point energy. A member may never have been made. Each ion has the lowest form that any start reached. Other isomers weren't searched for, and may lie lower. The check that follows covers only the members that are marked as within it. On 36 measured adiabatic electron affinities of transition metals' compounds (mostly oxides and carbonyls, with only two halides), ωB97M-V is off by a mean of 0.20 eV (9.8%), which passes the limit of 12% that was set beforehand, as do its trends."], "members": [{"member": "RuBr2", "ωB97M-V": 2.9, "PBE0-D3(BJ)": 2.61, "r²SCAN-D4": 2.58, "B2GP-PLYP-D3(BJ)": 2.8, "CCSD(T)": 2.8}, {"member": "RuClBr2", "ωB97M-V": 3.91, "PBE0-D3(BJ)": 3.62, "r²SCAN-D4": 3.41, "B2GP-PLYP-D3(BJ)": 3.64, "CCSD(T)": 3.83}, {"member": "RuCl2Br2", "ωB97M-V": 4.15, "PBE0-D3(BJ)": 3.99, "r²SCAN-D4": 3.86, "B2GP-PLYP-D3(BJ)": 3.71, "CCSD(T)": 4.09}], "agreement": {"margin": 0.05, "all methods": {"on_each_member's_sign": {"agree": 3, "disagree": 0}, "on_each_pair's_order": {"agree": 3, "disagree": 0}}, "PBE0-D3(BJ) against ωB97M-V": {"on_each_member's_sign": {"agree": 3, "disagree": 0}, "on_each_pair's_order": {"agree": 3, "disagree": 0}, "mean_difference": -0.247, "mean_absolute_difference_as_percent_of_the_mean_size": 6.8, "mean_absolute_difference_in_changes_between_members_as_percent_of_their_mean_size": 10.4}, "r²SCAN-D4 against ωB97M-V": {"on_each_member's_sign": {"agree": 3, "disagree": 0}, "on_each_pair's_order": {"agree": 3, "disagree": 0}, "mean_difference": -0.37, "mean_absolute_difference_as_percent_of_the_mean_size": 10.1, "mean_absolute_difference_in_changes_between_members_as_percent_of_their_mean_size": 16.8}, "B2GP-PLYP-D3(BJ) against ωB97M-V": {"on_each_member's_sign": {"agree": 3, "disagree": 0}, "on_each_pair's_order": {"agree": 3, "disagree": 0}, "mean_difference": -0.27, "mean_absolute_difference_as_percent_of_the_mean_size": 7.4, "mean_absolute_difference_in_changes_between_members_as_percent_of_their_mean_size": 27.2}, "CCSD(T) against ωB97M-V": {"on_each_member's_sign": {"agree": 3, "disagree": 0}, "on_each_pair's_order": {"agree": 3, "disagree": 0}, "mean_difference": -0.08, "mean_absolute_difference_as_percent_of_the_mean_size": 2.2, "mean_absolute_difference_in_changes_between_members_as_percent_of_their_mean_size": 3.2}}}, {"quantity": "the peak of the total cross section for ionisation by electrons, in Å²", "methods_and_checks": ["The binary-encounter-Bethe (BEB) model, on PySCF's Hartree–Fock orbitals with its threshold moved to DFT's ionisation energy, or on G₀W₀'s levels from ωB97X-D3(BJ). Both have core potentials beyond Ne. On 1 measured peak cross section of a transition metal's compound, BEB on Hartree–Fock's levels is off by 0.30 Å² (2.0%), but that is too few to judge."], "members": [{"member": "RuBr2", "BEB on Hartree–Fock's levels": 12.4, "BEB on G₀W₀'s levels": 14.2}, {"member": "RuClBr2", "BEB on Hartree–Fock's levels": 14.5, "BEB on G₀W₀'s levels": 17.2}, {"member": "RuCl2Br2", "BEB on Hartree–Fock's levels": 17.3, "BEB on G₀W₀'s levels": 20.6}], "agreement": {"BEB on G₀W₀'s levels against BEB on Hartree–Fock's levels": {"on_each_member's_sign": {"agree": 3, "disagree": 0}, "on_each_pair's_order": {"agree": 3, "disagree": 0}, "mean_difference": 2.6, "mean_absolute_difference_as_percent_of_the_mean_size": 17.6, "mean_absolute_difference_in_changes_between_members_as_percent_of_their_mean_size": 30.6}}}, {"quantity": "the mean static electronic polarisability, in Å³", "methods_and_checks": ["ωB97M-V without its VV10 term, in PySCF, with all electrons in x2c-TZVPPall and diffuse functions. The polarisability is the electronic part alone, from the dipole in small static fields. The check that follows covers only the members that are marked as within it. On 16 measured polarisabilities (of hydrides, halides, three metallocenes and OsO4), ωB97M-V is off by a mean of 0.31 Å³ (3.6%), which passes the limit of 6% that was set beforehand, as do its trends."], "members": [{"member": "RuBr2", "ωB97M-V": 12.6}, {"member": "RuClBr2", "ωB97M-V": 15.3}, {"member": "RuCl2Br2", "ωB97M-V": 18.0}]}]}